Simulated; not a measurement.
{"formula": "RuRh2In4", "space_group": "I4/mmm", "property": "optical response and colour of a metal", "method": {"name": "r²SCAN", "program": "dft", "known_error": "In our tests on 21 metals, its reflectance near 633 nm missed the measured one by 4 percentage points in the median, but by 19 to 28 in copper, TiN and AuAl₂, and in an earlier test by 38 in VN."}, "notes": ["The spectrum is that of independent particles, without local fields or spin–orbit coupling. The free electrons' damping isn't calculated, but taken as 0.1 eV. The transitions between bands are smeared by 0.1 eV, and their lifetimes, which would smooth peaks and dips, are left out.", "A reflectance is a flat surface's at normal incidence, and the colour is that of its mirror reflection in daylight. They and ε are means over polarisations. The film is free-standing and has that mean ε, and the sunlight is AM1.5G. The sphere is far smaller than the wavelength, and a value for a range is a mean over photon energy.", "The lowest plasmon is taken as the first energy at which ε₁ rises through zero with an ε₂ under 2, or under 5 if that zero is sharp. The strongest peak of energy loss can lie far higher. Over 8 eV ε₁ often grazes zero, so the plasmon can be many eV wide, and another zero could have counted. Its energy hasn't been tested against measurement."], "structure": {"cell": {"a": 6.289, "c": 6.514}, "sites": [["Ru", "2a", 0, 0, 0], ["Rh", "4c", 0, 0.5, 0], ["In", "8f", 0.25, 0.25, 0.25]], "relaxed_in": "r²SCAN", "starting_structure": "a calculated one from the Alexandria database"}, "values": {"unscreened_plasma_energy_of_free_electrons_eV": 4.12, "least_unscreened_plasma_energy_over_polarisations_eV": 3.54, "polarisation_of_plasmon_and_onset": "along c", "lowest_plasmon_eV": 12.15, "interband_onset_eV": null, "reflectance_percent": {"450 nm": 46, "550 nm": 56, "633 nm": 58, "650 nm": 58}, "permittivity_at_633_nm": {"ε1": -3.3, "ε2": 20}, "interband_ε2": {"0.5 eV": 37, "0.75 eV": 36, "1 eV": 35, "1.25 eV": 24, "1.5 eV": 20, "2 eV": 19, "3 eV": 7.3, "5 eV": 8.2}, "plasmonic_quality_−ε1/ε2_at_633_nm": 0.17, "colour_CIELAB": {"L*": 79, "a*": 0, "b*": 9, "C*": 9}, "sunlight_absorbed_by_an_opaque_piece_percent": 42, "daylight_through_a_10_nm_film_percent": 29, "width_of_hyperbolic_range_eV": 0.0, "absorption_of_a_small_sphere_in_water_um2_per_um3": {"400 to 700 nm": 24, "700 to 1350 nm": 5.7}, "mean_interband_ε2_from_800_to_2500_nm": 31}, "ground_state": {"method": "r²SCAN", "program": "dft", "energy_above_hull_meV_per_atom": 28, "magnetic_order": "none"}, "notes_on_the_results": {"notes": ["The free electrons' plasma energy is 4.12 eV (3.5 across c and 5.1 along c). The plasmon is given for light polarised along c, where the crystal conducts best. That polarisation's ε₁ first rises through zero at 2.90 eV, but with an ε₂ of 6.8 that is too damped to count as a plasmon. The lowest zero that is sharp, or has little loss, is the plasmon at 12.15 eV.", "Up to 8 eV, the mean ε₂ of the transitions between bands has local peaks of 11 at 4.8 eV and 11 at 5.7 eV. For light polarised along c, the ε₂ of the transitions between bands is already over 1 at 0.3 eV, the lowest energy that is looked at, so no onset is given. A clear window, in which it stays under 1 just above the plasmon, is looked for only where the plasmon lies under 5 eV.", "Between 0.5 and 5 eV, a small sphere of it in water absorbs with its most prominent peak at 3.23 eV, where its cross-section for each volume is 43 μm² per μm³ and ε is −0.82 + 6.3i for the polarisation that absorbs most. The sphere's plasmon needs ε₁ near −3.5 and a small ε₂.", "From 1.35 eV to 1.91 eV, ε₁ is negative for one polarisation and positive for another, and that is the widest of several such stretches. But to count as hyperbolic it has to be larger in size than ε₂ in both, and no such range is 0.05 eV wide. Within that stretch it comes nearest at 1.72 eV, where ε is 4.3 + 22i across c and −10 + 14i along c."]}, "run_times": {"this_property": ["r²SCAN single point with independent-particle optics (7 atoms, 8×8×8 k-mesh, 107 bands, k·p interpolation between the k-points): 64 s on 4 vCPUs (AMD EPYC)."]}}